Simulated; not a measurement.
{"formula": "KB21H18", "space_group": "C2", "property": "point defect", "of": {"defect": "K vacancy", "site": ["K", "2b", 0, 0.2034, 0.5]}, "method": {"name": "r²SCAN supercell at one k-point, searched from several starting structures in PBEsol, corrected for its size, and set against HSE06's band edges", "program": "VASP 6.6.1, with our DFT code for the band edges and the permittivity, and pydefect 0.10.1 for the correction"}, "notes": ["Only the nearest neighbours are listed, so longer bonds may be left out.", "The remaining notes are on the crystal's structure and ground state.", "The gap in r²SCAN is typically 20 to 30% too narrow, by our tests."], "caution": "Some of these results are doubtful; see the notes after them.", "structure": {"cell": {"a": 12.555, "b": 7.132, "c": 16.903, "beta": 95.56}, "sites": [["K", "2a", 0, -0.03, 0], ["K", "2b", 0, 0.2034, 0.5], ["B", "4c", 0.0197, 0.7564, 0.7096], ["B", "4c", 0.0359, 0.7834, 0.6093], ["B", "4c", 0.0477, 0.5541, 0.6532], ["B", "4c", 0.0717, 0.6978, 0.8393], ["B", "4c", 0.0984, 0.9474, 0.6796], ["B", "4c", 0.1187, 0.5752, 0.75], ["B", "4c", 0.1231, 0.465, 0.8456], ["B", "4c", 0.1332, 0.6286, 0.5805], ["B", "4c", 0.1513, 0.8218, 0.7663], ["B", "4c", 0.1606, 0.6372, 0.9205], ["B", "4c", 0.1632, 0.0997, 0.1755], ["B", "4c", 0.164, 0.8659, 0.5963], ["B", "4c", 0.1764, 0.8574, 0.8714], ["B", "4c", 0.1863, 0.494, 0.6608], ["B", "4c", 0.2087, 0.3362, 0.1821], ["B", "4c", 0.2104, 0.218, 0.0921], ["B", "4c", 0.2363, 0.4323, 0.791], ["B", "4c", 0.2382, 0.8984, 0.6876], ["B", "4c", 0.2402, 0.1916, 0.3678], ["B", "4c", 0.2425, 0.9818, 0.108], ["B", "4c", 0.2478, 0.1609, 0.2632], ["H", "4c", 0.0192, 0.4369, 0.3597], ["H", "4c", 0.018, 0.7298, 0.15], ["H", "4c", 0.0425, 0.8267, 0.4316], ["H", "4c", 0.0656, 0.7806, 0.2692], ["H", "4c", 0.067, 0.1039, 0.6845], ["H", "4c", 0.0658, 0.3371, 0.8565], ["H", "4c", 0.071, 0.0657, 0.1788], ["H", "4c", 0.1246, 0.629, 0.983], ["H", "4c", 0.1292, 0.5558, 0.5168], ["H", "4c", 0.1576, 0.005, 0.9], ["H", "4c", 0.1495, 0.2735, 0.0388], ["H", "4c", 0.1489, 0.4618, 0.1866], ["H", "4c", 0.1575, 0.1683, 0.3954], ["H", "4c", 0.1835, 0.9703, 0.5445], ["H", "4c", 0.2057, 0.8576, 0.0672], ["H", "4c", 0.1979, 0.5192, 0.3059], ["H", "4c", 0.2153, 0.3404, 0.6489], ["H", "4c", 0.2415, 0.7826, 0.2313]], "relaxed_in": "r²SCAN", "starting_structure": "a measured one from the Crystallography Open Database"}, "values": {"stable_charges": null, "transition_levels": null, "formation_energy_with_fermi_level_at_valence_band_top_eV": null, "formation_energy_with_fermi_level_in_mid_gap_eV": null}, "ground_state": {"method": "r²SCAN", "program": "our DFT code", "energy_above_hull_meV_per_atom": 0, "magnetic_order": "none"}, "notes_on_the_results": {"notes": ["Charges from +3 to −1 were calculated, in a supercell of 240 atoms whose images lie 12.4 Å apart. There, at one mean-value k-point, away from Γ, VASP relaxed 17 defect structures with PBEsol, and then, with r²SCAN, the best at each charge that the defect held. A relaxation stops, often at its first step in the second functional, once it is predicted to gain under 4 meV more in the first or 8 meV in the second, and that gain is counted. One that runs out of steps may have up to 50 meV left. The size correction (after Kumagai and Oba) uses a static permittivity of 3.7 to 6.0 by axis. Of two sites it is on the one that is lowest at a charge of +1, by 0.03 eV in PBEsol. Its other charges were started only there, and on another site its levels may differ.", "The band edges are HSE06's, by our DFT code, 5.4 eV apart. Aligned by the mean electrostatic potential, HSE06's valence-band top lies 0.48 eV below r²SCAN's, and its conduction-band bottom 0.28 eV above r²SCAN's, whose gap is 4.67 eV with the supercell's settings. Unless it is said below, a deep level stays put while those edges move, so its depth changes by that edge's shift.", "The defect's levels aren't settled, since at a charge of +3, 0 and −1 a run didn't finish or didn't settle.", "The study goes on without counting those runs of the defect, so none of the numbers below is settled. That leaves no calculated state at a charge of +3, though one there may be stable. It may lie far lower, so any formation energy below may be far too high, and any charge beyond those that were calculated is a guess. As the Fermi level rises through the gap, the defect's charge goes from +1 to −1. (+1/−1) isn't settled: at a charge of 0, the search for a trapped hole found only one that has at most a quarter of its orbital on any one atom, and whose depth this method can't give. Whatever that state's energy, the charges +1 and −1 cross 1.09 eV above the valence-band top and 4.34 eV below the conduction-band bottom, so the acceptor level is at least that deep. The charge of +1 may not be stable at all, since the state at a charge of 0 may lie lower.", "At a charge of +1, one H atom nearby moves 2.4 Å, and then has 1 H at 0.88 Å. At a charge of −1, its 12 nearest H (at first 2.79 to 3.23 Å away) move about 0.05 Å outwards.", "Formation energy, not settled: −0.26 eV with the Fermi level in mid-gap (0.28 eV at the valence-band top and −2.97 eV at the conduction-band bottom), with a chemical potential, counted from the element at 0 K, of −3.93 eV for K, in equilibrium with elemental B and solid K₂B₁₂H₁₂ from the Materials Project. By these energies the crystal can't form from H₂ at 1000 K and 1 bar (−0.71 eV for H), so the growth that needs the least of that gas is taken, whether or not it is the best. Where the energy is below zero, the defect would form until it had moved the Fermi level.", "At a charge of +3, 0 and −1 at least one starting structure didn't settle, or rearranged the whole cell, and is left out.", "These further numbers aren't settled. A state at a charge of 0 isn't counted, since a carrier might trap itself more deeply. If it is counted, then by r²SCAN's own states, at +1, 0 and −1, (0/−1) lies 0.21 eV inside the valence band. At a charge of 0 the search for a trapped hole found one that is bound by 1.16 eV, but only 15% of it lies on its leading atom. The distortion that traps the hole costs 0.64 eV, so that its light would peak at 3.62 eV."], "on_the_method": {"known_error": "This sort of defect wasn't checked systematically, but donors' levels deeper than 0.1 eV were 0.4 eV from measured ones on average, and anion vacancies' 0.6 eV; formation energies were 0.5 eV off for Schottky and Frenkel pairs, nearly all in halides, and a like calculation of neutral oxygen vacancies was 0.8 eV off."}}, "run_times": {"this_property": ["Our DFT code, r²SCAN single point, 2 runs (80 atoms): 28 s (15 k-points) and 50 s (64 k-points) on 16 vCPUs (Intel Xeon).", "Our DFT code, HSE06 single point with band energies (80 atoms, 9 k-points, bands at 6 k-points): 7.2 min on 16 vCPUs (Intel Xeon).", "Our DFT code, r²SCAN single point with band energies (80 atoms, 30 k-points, bands at 4 k-points): 19 s on 16 vCPUs (Intel Xeon).", "Our DFT code, r²SCAN DFPT Γ-point phonons, permittivity and Born charges with their ground state (80 atoms, 15 k-points, further k-points of its own for the field's response): 6.6 min on 16 vCPUs (Intel Xeon).", "pydefect, finite-size charge corrections, 40 runs: 2 to 17 s each on 4 vCPUs, summing to 3.8 min.", "Its runs, timed or not, include those on the perfect crystal, and any on an element, but not those behind its hull of competing phases."]}}